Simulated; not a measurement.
{"material": "amorphous SiO₂/largely crystalline HfO₂ with an oxide layer of 50% Dy and 50% La", "family": "dipole layers between amorphous silica and largely crystalline hafnia", "design": {"dopant": "La", "codopant": "Dy", "share": 50}, "added_cations_1e14_per_cm2": {"Dy": 3.63, "La": 3.63}, "method": "Learned potentials made this structure. NEP89 quenched the two films, and PET-MAD relaxed them, and then, with every mass set to 25 u, melted the middle of the stack at 5000 K, held it at 3200 K for 4.5 ps, cooled it to 1400 K in 9 ps and then to 100 K, and relaxed it. r²SCAN in our DFT code at 500 eV (PAW, Γ point, dipole correction) then relaxed it for up to 12 steps, towards 0.12 eV/Å. Atoms tagged 0 stayed where the potentials put them, and those tagged 2 moved as one body. The undoped stacks' and crystalline oxides' values were calculated beforehand in our DFT code, with the same PAW files. A threshold shift is the vacuum step of a blank, which is the same stack with a layer of HfO₂, less this stack's. The learned potential is poor for open 4f shells, so it melted Y in place of Dy, and only the DFT relaxation tells the two apart. There Dy is trivalent, with its 4f electrons held in the core, so their levels are left out of the gap.", "check_against_measurements": "This method missed its check: for six elements, differences between mean shifts were 0.32 V off, where 0.25 was allowed and predicting no change gives 0.44. That supports a large change's direction, and not its size. The other quantities are unchecked. Measured with Dy alone, in other stacks: about −0.25 V from a 1 nm cap, of which an unknown share reached the interface (Van Elshocht et al., Journal of Vacuum Science and Technology B 27, 209, 2009).", "limits": "There is no silicon channel, gate metal or fixed charge, and the layer was put at the interface by hand. The potentials have no explicit long-range electrostatics. PET-MAD's energies favour large dipoles more than r²SCAN's do, so it probably exaggerates differences between layers. The slab's free faces can set its gap. The melt's height is fixed by an assumed volume for each oxide, which the added thickness mostly repeats.", "note": "This is one small glass. Its step scatters from glass to glass by 0.6 to 1.2 V, depending on the layer, so only the mean of many is a prediction. A state's shares are as our DFT code divides it among the atoms, and another division would give other shares.", "caution": "Some of these results are doubtful; see the notes after them.", "zero_of_the_shifts": "The blank only adds HfO₂ to HfO₂, which should shift nothing, yet its vacuum step lies 0.26 ± 0.05 V from that of the stack with no layer, for an unknown cause. So the zero of these shifts is unsure by about that much, and those from the blank were mostly more negative than the measured ones.", "threshold_shift_of_all_cells_V": {"mean": -0.479, "standard_error": 0.073, "cells": 128, "mean_from_the_stack_with_no_layer": -0.215}, "r2SCAN": {"vacuum_step_hafnia_less_silica_eV": 0.162, "slab_gap_eV": 3.937, "highest_filled_state_shares": {"O": 0.96, "Si": 0.0, "Hf": 0.04, "La": 0.0, "Dy": 0.0}, "lowest_empty_state_shares": {"O": 0.67, "Si": 0.21, "Hf": 0.01, "La": 0.03, "Dy": 0.07}, "threshold_shift_V": -1.984, "largest_force_left_eV_per_angstrom": 0.09, "dopants": {"Dy": {"effective_coordination_number": 4.96, "oxygen_bond_angstrom": 2.233, "share_of_its_oxygens_on_Si": 0.39, "share_of_its_oxygens_on_Hf": 0.5}, "La": {"effective_coordination_number": 5.26, "oxygen_bond_angstrom": 2.406, "share_of_its_oxygens_on_Si": 0.68, "share_of_its_oxygens_on_Hf": 0.32}}, "Si_O_Si_bridges": 40, "oxygens_on_one_Si": 16, "O_O_bonds": 0}, "structure_from_the_learned_potentials": {"cell_angstrom": [10.5, 10.5, 29.0], "elements": "O O Si O O O O O O Si Si Si Si O O Si O Si O O O Si Si O O Si O O Si O O O O Si O Si Si O O Si O O O O O O O O Si O O O Si O O O O Si Si Si Si O Si Si O O O O O Si O O Hf O O Hf O Hf Hf O O O Hf Hf O O Hf O Hf O Hf O O O Hf O Hf O O O O O Hf O O O O O O O O O O O O O O O O Hf O O Hf Hf O O O Hf O O Hf Hf O O O Hf O O Hf Hf O Hf Hf Hf La O O Dy O O Dy O La Dy La O O O O O La Dy O O", "tags": "11001001010010001110111011101010100111100110100101100101011000010011101021212121212121112222221211111221222211121111211111121122221122221221212211111111111111111111", "positions_angstrom": [[3.619, 3.852, 14.815], [4.178, 8.568, 9.674], [0.344, 5.976, 6.011], [9.718, 9.804, 5.2], [3.028, 5.515, 12.739], [4.152, 6.838, 7.698], [7.251, 0.693, 5.084], [9.4, 7.017, 10.554], [0.529, 8.757, 7.319], [6.849, 9.992, 11.198], [0.458, 9.596, 8.691], [3.5, 6.407, 6.271], [8.336, 3.018, 10.609], [6.832, 5.11, 6.561], [0.654, 3.058, 7.743], [5.507, 4.121, 6.43], [6.9, 10.394, 9.599], [9.541, 8.549, 11.082], [7.832, 5.633, 8.918], [6.113, 8.684, 7.704], [1.515, 2.306, 10.245], [5.317, 3.578, 9.548], [8.267, 5.886, 10.482], [4.323, 5.068, 5.814], [0.14, 8.568, 12.217], [2.967, 9.263, 10.573], [4.845, 7.705, 13.748], [5.189, 3.599, 7.938], [0.424, 2.073, 9.004], [5.562, 2.706, 5.558], [6.858, 3.045, 10.017], [8.28, 10.356, 7.288], [8.209, 9.275, 11.651], [6.818, 10.139, 7.971], [4.544, 0.043, 5.168], [3.042, 1.971, 10.88], [4.937, 0.453, 16.605], [4.864, 8.011, 18.096], [9.726, 9.374, 9.673], [5.759, 1.071, 5.721], [3.595, 9.379, 7.318], [6.662, 2.852, 14.029], [4.298, 2.357, 10.008], [9.48, 6.137, 6.941], [3.15, 0.356, 11.088], [8.721, 3.647, 7.292], [3.735, 7.748, 5.309], [1.736, 9.201, 9.579], [0.486, 8.895, 5.684], [1.218, 4.058, 13.894], [7.092, 6.154, 11.473], [1.92, 6.02, 6.489], [4.563, 8.34, 8.122], [0.389, 1.183, 13.649], [1.916, 9.595, 5.24], [4.829, 4.883, 10.238], [0.292, 7.362, 5.115], [7.49, 1.719, 13.309], [9.956, 0.527, 14.808], [8.717, 0.44, 5.816], [3.476, 9.358, 5.69], [0.119, 4.393, 5.533], [10.071, 3.192, 6.527], [2.817, 4.11, 13.436], [9.642, 1.796, 5.814], [0.574, 0.648, 8.315], [9.067, 4.454, 10.858], [2.911, 8.466, 11.943], [6.089, 1.592, 16.517], [8.234, 5.179, 7.429], [6.607, 0.753, 12.294], [5.866, 0.78, 7.318], [6.611, 5.864, 22.389], [6.647, 3.069, 20.026], [4.862, 6.978, 22.098], [8.428, 4.259, 19.761], [6.609, 4.491, 23.861], [4.868, 4.168, 19.863], [1.363, 3.201, 23.489], [8.142, 8.127, 18.04], [3.112, 4.492, 23.86], [4.998, 0.178, 18.239], [8.362, 8.451, 23.485], [3.046, 1.756, 18.638], [1.364, 9.706, 21.902], [1.36, 0.454, 18.317], [9.995, 1.589, 18.417], [10.108, 5.517, 20.282], [3.11, 5.864, 22.387], [3.111, 9.741, 23.861], [10.112, 0.618, 22.385], [10.112, 4.494, 23.862], [3.112, 2.051, 23.916], [6.612, 7.301, 23.914], [1.326, 9.474, 19.774], [1.363, 4.455, 21.905], [6.681, 6.732, 18.439], [3.322, 0.868, 16.523], [2.65, 9.061, 15.016], [6.647, 5.577, 20.22], [10.167, 3.031, 19.837], [8.36, 4.456, 21.906], [8.362, 3.2, 23.489], [6.363, 6.139, 16.398], [10.112, 2.052, 23.913], [3.111, 7.3, 23.912], [4.862, 1.729, 22.099], [10.112, 7.304, 23.913], [10.179, 8.342, 19.688], [4.798, 2.8, 18.262], [6.574, 0.319, 20.233], [8.36, 9.705, 21.901], [5.299, 9.766, 15.62], [8.323, 2.824, 18.114], [1.529, 3.046, 17.969], [3.159, 0.384, 20.192], [8.361, 6.98, 22.097], [1.543, 8.485, 17.723], [8.353, 5.522, 18.224], [6.705, 1.625, 18.615], [3.087, 5.624, 20.249], [6.586, 8.257, 20.007], [1.572, 9.987, 16.398], [6.611, 0.615, 22.388], [10.125, 0.365, 20.189], [3.036, 3.113, 20.103], [10.111, 9.744, 23.855], [1.363, 8.451, 23.485], [4.861, 9.702, 21.904], [1.363, 1.732, 22.098], [8.363, 9.35, 19.715], [1.295, 4.316, 19.799], [4.863, 4.453, 21.903], [6.612, 2.051, 23.914], [6.612, 9.742, 23.86], [4.862, 8.448, 23.487], [1.381, 5.68, 18.28], [8.361, 1.732, 22.097], [3.111, 0.615, 22.389], [3.174, 6.774, 18.504], [1.361, 6.981, 22.096], [4.895, 9.341, 19.808], [10.111, 5.866, 22.389], [4.863, 3.2, 23.487], [1.268, 7.543, 13.846], [3.184, 6.295, 16.445], [8.543, 2.374, 12.135], [4.843, 7.564, 15.827], [10.491, 9.496, 15.103], [10.421, 1.133, 16.283], [1.691, 4.74, 16.222], [8.356, 0.334, 18.324], [5.726, 3.938, 15.935], [0.333, 2.786, 12.423], [4.872, 6.705, 11.638], [4.819, 5.47, 18.384], [5.613, 9.097, 11.589], [3.057, 8.326, 19.904], [0.316, 6.326, 15.762], [8.424, 0.829, 14.321], [4.387, 9.857, 13.413], [10.034, 6.972, 17.815], [9.497, 2.196, 9.785], [2.834, 2.761, 12.323]]}, "structure_after_r2SCAN": {"cell_angstrom": [10.5, 10.5, 29.0], "elements": "O O Si O O O O O O Si Si Si Si O O Si O Si O O O Si Si O O Si O O Si O O O O Si O Si Si O O Si O O O O O O O O Si O O O Si O O O O Si Si Si Si O Si Si O O O O O Si O O Hf O O Hf O Hf Hf O O O Hf Hf O O Hf O Hf O Hf O O O Hf O Hf O O O O O Hf O O O O O O O O O O O O O O O O Hf O O Hf Hf O O O Hf O O Hf Hf O O O Hf O O Hf Hf O Hf Hf Hf La O O Dy O O Dy O La Dy La O O O O O La Dy O O", "tags": "11001001010010001110111011101010100111100110100101100101011000010011101021212121212121112222221211111221222211121111211111121122221122221221212211111111111111111111", "positions_angstrom": [[3.648, 3.623, 14.699], [4.157, 8.508, 9.655], [0.344, 5.976, 6.011], [9.718, 9.804, 5.2], [3.057, 5.412, 12.719], [4.152, 6.838, 7.698], [7.251, 0.693, 5.084], [9.446, 6.971, 10.472], [0.529, 8.757, 7.319], [6.859, 9.928, 11.17], [0.458, 9.596, 8.691], [3.5, 6.407, 6.271], [8.385, 2.975, 10.609], [6.832, 5.11, 6.561], [0.654, 3.058, 7.743], [5.507, 4.121, 6.43], [6.923, 10.381, 9.583], [9.554, 8.494, 11.044], [7.814, 5.628, 8.902], [6.113, 8.684, 7.704], [1.646, 2.25, 10.161], [5.382, 3.414, 9.538], [8.288, 5.864, 10.459], [4.323, 5.068, 5.814], [0.163, 8.506, 12.156], [2.951, 9.179, 10.567], [4.974, 7.56, 13.596], [5.189, 3.599, 7.938], [0.493, 2.068, 8.997], [5.562, 2.706, 5.558], [6.944, 2.922, 9.93], [8.28, 10.356, 7.288], [8.196, 9.164, 11.609], [6.818, 10.139, 7.971], [4.544, 0.043, 5.168], [3.15, 1.854, 10.802], [5.034, 0.201, 16.466], [4.938, 7.733, 17.939], [9.718, 9.366, 9.653], [5.759, 1.071, 5.721], [3.595, 9.379, 7.318], [6.764, 2.741, 13.997], [4.413, 2.118, 9.889], [9.48, 6.137, 6.941], [3.154, 0.253, 11.081], [8.721, 3.647, 7.292], [3.735, 7.748, 5.309], [1.731, 9.162, 9.559], [0.486, 8.895, 5.684], [1.262, 3.868, 13.736], [7.114, 6.17, 11.435], [1.92, 6.02, 6.489], [4.563, 8.34, 8.122], [0.516, 0.95, 13.516], [1.916, 9.595, 5.24], [4.866, 4.621, 10.371], [0.292, 7.362, 5.115], [7.575, 1.605, 13.276], [10.07, 0.328, 14.688], [8.717, 0.44, 5.816], [3.476, 9.358, 5.69], [0.119, 4.393, 5.533], [10.071, 3.192, 6.527], [2.873, 3.961, 13.332], [9.642, 1.796, 5.814], [0.574, 0.648, 8.315], [9.052, 4.432, 10.832], [2.911, 8.329, 11.9], [6.186, 1.331, 16.362], [8.234, 5.179, 7.429], [6.658, 0.679, 12.263], [5.866, 0.78, 7.318], [6.705, 5.543, 22.212], [6.735, 2.769, 19.849], [4.956, 6.657, 21.921], [8.516, 3.964, 19.586], [6.703, 4.17, 23.684], [4.961, 3.875, 19.694], [1.457, 2.88, 23.312], [8.235, 7.844, 17.88], [3.207, 4.17, 23.683], [5.081, -0.097, 18.082], [8.456, 8.13, 23.308], [3.138, 1.472, 18.496], [1.458, 9.385, 21.726], [1.457, 0.171, 18.162], [10.091, 1.301, 18.265], [10.197, 5.225, 20.083], [3.204, 5.543, 22.21], [3.205, 9.42, 23.684], [10.206, 0.297, 22.208], [10.206, 4.173, 23.685], [3.206, 1.73, 23.739], [6.706, 6.979, 23.737], [1.424, 9.17, 19.612], [1.457, 4.134, 21.728], [6.772, 6.465, 18.279], [3.42, 0.591, 16.336], [2.743, 8.738, 14.927], [6.736, 5.276, 20.044], [10.268, 2.736, 19.674], [8.454, 4.135, 21.729], [8.456, 2.879, 23.312], [6.437, 5.924, 16.229], [10.206, 1.731, 23.736], [3.205, 6.979, 23.735], [4.956, 1.408, 21.922], [10.206, 6.982, 23.736], [10.272, 8.052, 19.515], [4.876, 2.516, 18.105], [6.676, 0.013, 20.05], [8.454, 9.384, 21.724], [5.408, 9.505, 15.496], [8.426, 2.538, 17.961], [1.644, 2.777, 17.81], [3.256, 0.068, 20.019], [8.455, 6.659, 21.921], [1.662, 8.201, 17.577], [8.423, 5.226, 18.041], [6.816, 1.329, 18.449], [3.194, 5.309, 20.065], [6.672, 7.96, 19.84], [1.671, 9.713, 16.273], [6.705, 0.294, 22.212], [10.218, 0.059, 20.019], [3.126, 2.798, 19.962], [10.205, 9.423, 23.678], [1.457, 8.13, 23.308], [4.955, 9.381, 21.727], [1.457, 1.411, 21.921], [8.453, 9.063, 19.546], [1.389, 4.015, 19.631], [4.957, 4.132, 21.726], [6.706, 1.729, 23.738], [6.706, 9.42, 23.683], [4.956, 8.127, 23.31], [1.477, 5.396, 18.12], [8.455, 1.41, 21.92], [3.205, 0.294, 22.212], [3.263, 6.481, 18.346], [1.455, 6.659, 21.92], [4.977, 9.043, 19.643], [10.205, 5.545, 22.212], [4.957, 2.878, 23.31], [1.269, 7.303, 13.745], [3.286, 5.987, 16.288], [8.607, 2.302, 12.113], [4.898, 7.322, 15.672], [10.571, 9.285, 14.997], [10.54, 0.946, 16.14], [1.763, 4.461, 16.086], [8.463, 0.042, 18.145], [5.749, 3.745, 15.891], [0.419, 2.562, 12.301], [4.873, 6.61, 11.552], [4.929, 5.172, 18.2], [5.596, 9.054, 11.498], [3.147, 8.011, 19.759], [0.408, 6.076, 15.62], [8.54, 0.677, 14.217], [4.406, 9.701, 13.369], [10.114, 6.664, 17.694], [9.621, 2.192, 9.847], [2.964, 2.653, 12.217]]}, "notes_on_the_results": {"known_limit": "Where our DFT code holds a lanthanide's 4f shell in the core, it uses pslibrary's PAW files with an added f projector. That projector was set by agreement with VASP, so a repeat in VASP isn't wholly independent. "}, "run_times": ["melt and quench of 2 cells with the learned potential PET-MAD, 64 runs (164 atoms): 2,774 to 5,912 s each on 4 vCPUs (AMD EPYC, Intel Xeon).", "r²SCAN relaxation in our DFT code, 128 runs (164 atoms): 111 to 2,070 s each on 16 vCPUs (AMD EPYC, Intel Xeon).", "HSE06 single point in our DFT code, 4 runs (164 atoms): 469 to 1,177 s each on 16 vCPUs (AMD EPYC, Intel Xeon)."]}